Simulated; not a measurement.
{"formula": "V3(PO4)2", "space_group": "P2_1/c", "property": "band gap and magnetic moments under pressure", "method": {"name": "r²SCAN+U (U = 1 eV on V), from cells of slightly less and more volume with the shape and atoms relaxed, at 0 K", "program": "dft", "known_error": "In our tests of r²SCAN on nine mostly stiff crystals without moments, the gap's dE/d ln V was on average 1.0 eV from the measured one and its dE/dP 7 meV per GPa, though a soft crystal's error per GPa can be many times that, and those tests say nothing of a magnet's slopes."}, "notes": ["The remaining notes are on the crystal's structure and ground state.", "In our tests on oxides, the gap in r²SCAN with a U missed measured ones by 0.5 eV on average, and was about as often too wide as too narrow.", "r²SCAN+U can choose the wrong magnetic order, or give one to a crystal that really has none."], "caution": "Some of these results are doubtful; see the notes after them.", "structure": {"cell": {"a": 5.327, "b": 8.265, "c": 9.184, "beta": 124.16}, "sites": [["V", "2a", 0, 0, 0], ["V", "4e", 0.0019, 0.1433, 0.6118], ["P", "4e", 0.348, 0.6994, 0.3092], ["O", "4e", 0.2018, 0.5831, 0.1515], ["O", "4e", 0.2069, 0.629, 0.7484], ["O", "4e", 0.2652, 0.6469, 0.4389], ["O", "4e", 0.3085, 0.2036, 0.1012]], "relaxed_in": "r²SCAN+U (U = 1 eV on V)", "starting_structure": "a calculated one from the Materials Project"}, "values": {"gap_slope_with_pressure_meV_per_GPa": null, "gap_slope_with_log_volume_eV": null, "least_direct_gap_slope_with_log_volume_eV": null, "log_moment_slope_with_log_volume": 0.13, "hydrostatic_bulk_modulus_GPa": 47.3}, "ground_state": {"method": "r²SCAN+U", "program": "dft", "energy_above_hull_meV_per_atom": 81, "band_gap_eV": 2.28, "magnetic_order": "antiferromagnetic"}, "notes_on_the_results": {"notes": ["With 2% less and more volume (steps of 0.02 in ln V), and the shape and atoms relaxed, in the same magnetic order, the pressure changes by +0.81 and −1.09 GPa, which is a bulk modulus of 47.3 GPa. Each 1% of volume changes a by −0.36%, b by 0.61% and c by 0.53%, and the angles too.", "The r²SCAN+U gap changes by −57 meV when squeezed and by +45 meV when stretched. Those make no single slope. The squeezed side alone gives a dE/d ln V of 2.85 eV and the stretched side 2.23, and neither counts as a result.", "The least direct gap changes by −54 meV when squeezed and by +41 meV when stretched. Those make no single slope. The squeezed side alone gives a dE/d ln V of 2.69 eV and the stretched side 2.03, and neither counts as a result.", "The integral of the spin density's size, which is 0.68 μB per atom, changes by −0.26% when squeezed and by +0.25% when stretched, so d ln m/d ln V is 0.13.", "The remaining notes are on the crystal's structure and ground state.", "Another structure of this formula, one from the Materials Project in space group P2_1/c too but with its atoms arranged differently, lies 57 meV per atom below the crystal."]}, "run_times": {"this_property": ["r²SCAN+U relaxation in a fixed cell, 9 runs (52 atoms, 60 k-points, spin-polarised): from 3.0 min (3 steps) to 15 min (5 steps) on 16 vCPUs, summing to 53 min.", "r²SCAN+U single point with band energies, 3 runs (52 atoms, 60 k-points, bands at 40 k-points, spin-polarised): 98 s to 2.1 min each on 16 vCPUs (AMD EPYC), summing to 5.9 min.", "Together these used 16 vCPU-hours."]}}